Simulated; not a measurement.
{"formula": "BaMn2Sb2", "space_group": "I4/mmm", "property": "the elastic constants, and the bulk, shear and Young's moduli, in a hybrid", "method": {"name": "small strains in a hybrid, starting from the crystal as relaxed in r²SCAN0", "program": "dft", "run_in": "r²SCAN0", "as_run": ["The DFT code strained the relaxed crystal in r²SCAN0. Its stresses aren't corrected for its coarse k-mesh, since we make no such correction for a magnetic insulator."], "in_general": "The crystal is strained slightly along each independent direction, in the hybrid that relaxed it and its own magnetic order. Each cell's atoms are relaxed on a coarse k-mesh, and r²SCAN's change of stress on a fine one corrects for that, except in a magnetic or correlated insulator, or where a strain nearly closes r²SCAN's gap. The moduli are Hill's means at 0 K. The DFT code relaxes the crystal and each strained cell's atoms, and gives the stresses. Our own scripts combine them and fit the constants."}, "notes": ["The DFT code strained the relaxed crystal in r²SCAN0. Its stresses aren't corrected for its coarse k-mesh, since we make no such correction for a magnetic insulator."], "values": {"bulk_modulus_in_GPa": 40, "shear_modulus_in_GPa": 20, "Young's_modulus_in_GPa": 52}, "structure": {"cell": {"a": 4.478, "c": 14.619}, "sites": [["Ba", "2a", 0, 0, 0], ["Mn", "4d", 0, 0.5, 0.25], ["Sb", "4e", 0, 0, 0.3654]], "relaxed_in": "r²SCAN0", "starting_structure": "a calculated one from the Materials Project"}, "notes_on_the_results": {"notes": ["Elastic constants in GPa (atoms relaxed under strains of about 1%, x along a and y in the plane of a and b): C₁₁ = 88.5, C₁₂ = 12.0, C₁₃ = 23.8, C₃₃ = 64.9, C₄₄ = 13.5, C₆₆ = 21.0.", "A polycrystal, by Hill's mean: bulk modulus 40.0 GPa, shear modulus 20.3 GPa, Young's modulus 52.1 GPa, Poisson's ratio 0.28."]}, "run_times": {"this_calculation": ["r²SCAN0 relaxation in a fixed cell for the elastic constants, 5 runs (5 atoms, 75 k-points, spin-polarised): from 31 s (1 step) to 51 s (4 steps) on 16 vCPUs (AMD EPYC), summing to 3.5 min."]}}